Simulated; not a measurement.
{"material": "amorphous SiO₂/largely crystalline HfO₂ with an oxide layer of 75% Ge and 25% Dy", "family": "dipole layers between amorphous silica and largely crystalline hafnia", "design": {"dopant": "Dy", "codopant": "Ge", "share": 75}, "added_cations_1e14_per_cm2": {"Dy": 1.81, "Ge": 5.44}, "method": "Learned potentials made this structure. NEP89 quenched the two films, and PET-MAD relaxed them, and then, with every mass set to 25 u, melted the middle of the stack at 5000 K, held it at 3200 K for 4.5 ps, cooled it to 1400 K in 9 ps and then to 100 K, and relaxed it. r²SCAN in our DFT code at 500 eV (PAW, Γ point, dipole correction) then relaxed it for up to 12 steps, towards 0.12 eV/Å. Atoms tagged 0 stayed where the potentials put them, and those tagged 2 moved as one body. The undoped stacks' and crystalline oxides' values were calculated beforehand in our DFT code, with the same PAW files. A threshold shift is the vacuum step of a blank, which is the same stack with a layer of HfO₂, less this stack's. The learned potential is poor for open 4f shells, so it melted Y in place of Dy, and only the DFT relaxation tells the two apart. There Dy is trivalent, with its 4f electrons held in the core, so their levels are left out of the gap.", "check_against_measurements": "This method missed its check: for six elements, differences between mean shifts were 0.32 V off, where 0.25 was allowed and predicting no change gives 0.44. That supports a large change's direction, and not its size. The other quantities are unchecked. Measured with Dy alone, in other stacks: about −0.25 V from a 1 nm cap, of which an unknown share reached the interface (Van Elshocht et al., Journal of Vacuum Science and Technology B 27, 209, 2009). No measured shift was compared for Ge.", "limits": "There is no silicon channel, gate metal or fixed charge, and the layer was put at the interface by hand. The potentials have no explicit long-range electrostatics. PET-MAD's energies favour large dipoles more than r²SCAN's do, so it probably exaggerates differences between layers. The slab's free faces can set its gap. The melt's height is fixed by an assumed volume for each oxide, which the added thickness mostly repeats.", "note": "This is one small glass. Its step scatters from glass to glass by 0.6 to 1.2 V, depending on the layer, so only the mean of many is a prediction. A state's shares are as our DFT code divides it among the atoms, and another division would give other shares.", "caution": "Some of these results are doubtful; see the notes after them.", "zero_of_the_shifts": "The blank only adds HfO₂ to HfO₂, which should shift nothing, yet its vacuum step lies 0.26 ± 0.05 V from that of the stack with no layer, for an unknown cause. So the zero of these shifts is unsure by about that much, and those from the blank were mostly more negative than the measured ones. This layer's mean shift is negative from the blank and positive from the stack with no layer, so the calculation doesn't show which way it moves a threshold.", "threshold_shift_of_all_cells_V": {"mean": -0.14, "standard_error": 0.072, "cells": 127, "mean_from_the_stack_with_no_layer": 0.128}, "r2SCAN": {"vacuum_step_hafnia_less_silica_eV": -0.815, "slab_gap_eV": 4.274, "highest_filled_state_shares": {"Si": 0.0, "O": 0.95, "Hf": 0.04, "Ge": 0.0, "Dy": 0.0}, "lowest_empty_state_shares": {"Si": 0.06, "O": 0.58, "Hf": 0.21, "Ge": 0.13, "Dy": 0.02}, "threshold_shift_V": -0.558, "largest_force_left_eV_per_angstrom": 0.119, "dopants": {"Dy": {"effective_coordination_number": 5.07, "oxygen_bond_angstrom": 2.226, "share_of_its_oxygens_on_Si": 0.45, "share_of_its_oxygens_on_Hf": 0.73}, "Ge": {"effective_coordination_number": 4.04, "oxygen_bond_angstrom": 1.77, "share_of_its_oxygens_on_Si": 0.4, "share_of_its_oxygens_on_Hf": 0.6}}, "Si_O_Si_bridges": 40, "oxygens_on_one_Si": 16, "O_O_bonds": 0}, "structure_from_the_learned_potentials": {"cell_angstrom": [10.5, 10.5, 29.0], "elements": "Si Si Si O Si O Si O O O O Si Si Si Si O O Si O Si Si O O Si O Si O O Si O O Si O Si O Si Si O Si Si Si O O O O O O O O Si O O O O Si O O O O O O O O O O O O O O O O O O Hf Hf O O O O O O O O O Hf O O O O O O O O Hf O O O Hf O Hf O O Hf O Hf Hf Hf O O O Hf O O Hf Hf O O Hf O O Hf Hf O O O Hf Hf O O Hf Hf O Hf O O O O Hf Hf O O Hf O O O O Ge O O O Ge O O Ge Ge O O Dy O O O O Ge Ge O Dy O", "tags": "10111100011101110101110110100110100001000111000001010100100100000101011121111211211122212221211122121122112222222211222211212111121121211212122111111111111111111111111", "positions_angstrom": [[5.252, 8.699, 14.94], [4.583, 10.281, 6.117], [5.801, 6.216, 10.99], [2.615, 0.546, 12.421], [9.046, 0.892, 13.352], [8.289, 3.9, 10.058], [7.96, 3.932, 8.503], [3.571, 0.845, 5.359], [2.392, 4.998, 7.621], [8.159, 9.053, 11.738], [5.969, 7.034, 9.61], [9.346, 4.746, 10.955], [2.43, 1.911, 5.876], [3.498, 10.374, 11.259], [4.87, 3.235, 10.4], [3.023, 0.736, 9.911], [4.439, 0.126, 7.72], [3.156, 7.274, 11.273], [9.932, 1.533, 7.376], [9.388, 4.018, 13.776], [9.255, 9.907, 10.878], [4.596, 6.846, 11.825], [4.771, 2.489, 8.898], [2.928, 6.677, 14.152], [5.48, 4.731, 10.48], [3.667, 1.329, 8.522], [2.968, 6.492, 9.86], [2.744, 3.464, 5.448], [8.448, 7.494, 6.674], [9.26, 10.441, 14.65], [3.107, 8.855, 10.939], [3.612, 7.319, 6.404], [2.313, 6.981, 12.645], [7.721, 10.218, 5.936], [0.664, 5.128, 5.756], [2.115, 6.365, 8.453], [6.062, 6.389, 8.143], [7.332, 3.432, 18.214], [2.249, 4.91, 5.997], [8.604, 1.15, 8.229], [9.87, 1.815, 5.772], [3.418, 3.242, 11.056], [10.208, 8.767, 10.205], [9.17, 6.313, 10.436], [9.361, 3.34, 5.434], [0.924, 1.578, 5.307], [7.606, 2.42, 8.044], [9.434, 7.773, 7.952], [8.337, 8.736, 5.634], [9.931, 7.341, 9.43], [4.711, 6.505, 7.283], [6.037, 2.436, 11.212], [7.852, 10.403, 7.548], [9.926, 0.402, 12.038], [9.651, 4.77, 6.178], [9.295, 4.494, 7.751], [0.662, 6.416, 9.045], [6.132, 10.405, 5.59], [3.072, 6.178, 5.348], [8.712, 4.596, 12.456], [4.128, 8.732, 5.818], [7.008, 7.414, 7.368], [8.808, 6.131, 5.844], [6.715, 4.896, 8.132], [2.352, 7.602, 7.414], [1.76, 7.029, 15.187], [8.712, 0.802, 5.192], [4.281, 7.427, 14.61], [2.51, 1.845, 7.503], [8.886, 0.55, 9.744], [7.022, 6.484, 11.995], [0.271, 4.022, 10.951], [8.62, 1.69, 23.734], [5.969, 5.172, 18.413], [8.552, 10.496, 19.676], [3.216, 5.037, 14.34], [6.032, 4.971, 16.236], [8.59, 3.441, 21.78], [3.304, 2.229, 16.019], [8.298, 7.166, 14.301], [0.936, 8.676, 23.808], [2.0, 6.424, 18.302], [7.217, 8.716, 19.172], [2.212, 0.957, 18.473], [4.745, 5.179, 22.264], [8.624, 8.683, 23.744], [8.587, 10.43, 21.788], [7.51, 6.474, 17.846], [5.864, 3.432, 21.968], [3.374, 1.683, 23.746], [8.593, 6.941, 21.778], [4.423, 1.811, 20.068], [0.62, 6.935, 21.978], [1.318, 2.577, 17.696], [4.896, 7.062, 18.323], [4.58, 8.681, 20.211], [3.376, 8.674, 23.734], [7.334, 6.932, 23.36], [9.715, 5.278, 20.071], [10.0, 5.187, 22.265], [7.129, 1.494, 20.076], [9.716, 6.054, 16.663], [7.329, 3.436, 23.36], [3.341, 6.912, 21.786], [3.244, 7.141, 19.647], [8.456, 6.884, 19.688], [10.0, 8.682, 22.277], [3.335, 10.436, 21.789], [3.336, 3.423, 21.78], [3.374, 5.17, 23.74], [10.001, 1.684, 22.272], [0.934, 1.685, 23.802], [0.931, 5.185, 23.798], [7.332, 10.434, 23.368], [0.833, 7.067, 16.879], [4.384, 5.072, 20.037], [0.612, 3.434, 21.982], [2.085, 10.43, 23.377], [6.185, 8.68, 23.792], [0.614, 10.432, 21.994], [8.729, 3.474, 19.689], [7.925, 6.033, 15.89], [6.179, 5.183, 23.789], [2.049, 3.603, 19.256], [8.621, 5.191, 23.731], [3.314, 10.332, 19.619], [6.072, 1.624, 18.427], [1.466, 4.104, 16.37], [7.142, 5.289, 20.027], [2.084, 6.926, 23.371], [3.07, 0.911, 14.465], [2.15, 8.777, 19.492], [4.744, 1.684, 22.27], [9.553, 8.649, 20.103], [6.182, 1.689, 23.793], [9.927, 3.209, 18.084], [5.009, 10.263, 18.248], [4.752, 8.678, 22.267], [5.001, 3.23, 15.713], [5.86, 10.433, 21.983], [0.003, 8.899, 16.862], [2.084, 3.43, 23.369], [5.866, 6.929, 21.969], [0.314, 4.75, 13.934], [6.28, 8.828, 13.692], [9.606, 2.382, 13.724], [3.654, 3.43, 19.762], [5.046, 0.021, 11.74], [6.305, 1.985, 16.315], [7.463, 1.012, 13.099], [1.751, 4.076, 14.688], [4.928, 2.15, 13.852], [0.087, 1.311, 16.519], [7.508, 7.883, 12.916], [5.856, 1.376, 12.552], [4.753, 3.399, 18.102], [4.436, 10.07, 14.95], [1.58, 2.454, 11.577], [6.086, 8.434, 16.344], [1.627, 10.178, 14.914], [1.945, 2.615, 13.751], [7.931, 0.651, 17.858], [0.152, 10.228, 15.782], [5.806, 8.622, 18.13], [8.416, 4.181, 15.079], [8.592, 2.306, 16.548], [9.738, 1.622, 20.157]]}, "structure_after_r2SCAN": {"cell_angstrom": [10.5, 10.5, 29.0], "elements": "Si Si Si O Si O Si O O O O Si Si Si Si O O Si O Si Si O O Si O Si O O Si O O Si O Si O Si Si O Si Si Si O O O O O O O O Si O O O O Si O O O O O O O O O O O O O O O O O O Hf Hf O O O O O O O O O Hf O O O O O O O O Hf O O O Hf O Hf O O Hf O Hf Hf Hf O O O Hf O O Hf Hf O O Hf O O Hf Hf O O O Hf Hf O O Hf Hf O Hf O O O O Hf Hf O O Hf O O O O Ge O O O Ge O O Ge Ge O O Dy O O O O Ge Ge O Dy O", "tags": "10111100011101110101110110100110100001000111000001010100100100000101011121111211211122212221211122121122112222222211222211212111121121211212122111111111111111111111111", "positions_angstrom": [[4.956, 8.7, 14.828], [4.583, 10.281, 6.117], [5.756, 6.246, 10.984], [2.36, 0.511, 12.305], [8.762, 0.877, 13.393], [8.245, 3.869, 10.051], [7.96, 3.932, 8.503], [3.571, 0.845, 5.359], [2.392, 4.998, 7.621], [7.942, 9.114, 11.684], [5.97, 7.045, 9.601], [9.255, 4.757, 10.952], [2.43, 1.911, 5.876], [3.316, 10.334, 11.205], [4.819, 3.264, 10.389], [2.935, 0.726, 9.853], [4.439, 0.126, 7.72], [3.095, 7.235, 11.206], [9.932, 1.533, 7.376], [9.11, 4.023, 13.778], [9.114, 9.94, 10.906], [4.552, 6.928, 11.785], [4.771, 2.489, 8.898], [2.718, 6.586, 14.045], [5.436, 4.755, 10.492], [3.667, 1.329, 8.522], [3.034, 6.431, 9.799], [2.744, 3.464, 5.448], [8.448, 7.494, 6.674], [8.937, 10.346, 14.625], [2.934, 8.814, 10.879], [3.612, 7.319, 6.404], [2.198, 6.816, 12.496], [7.721, 10.218, 5.936], [0.664, 5.128, 5.756], [2.115, 6.365, 8.453], [6.062, 6.389, 8.143], [6.934, 3.45, 18.036], [2.249, 4.91, 5.997], [8.604, 1.15, 8.229], [9.87, 1.815, 5.772], [3.337, 3.275, 10.972], [10.082, 8.79, 10.266], [9.095, 6.309, 10.394], [9.361, 3.34, 5.434], [0.924, 1.578, 5.307], [7.606, 2.42, 8.044], [9.434, 7.773, 7.952], [8.337, 8.736, 5.634], [9.894, 7.37, 9.453], [4.711, 6.505, 7.283], [5.921, 2.445, 11.255], [7.852, 10.403, 7.548], [9.684, 0.455, 12.095], [9.651, 4.77, 6.178], [9.295, 4.494, 7.751], [0.698, 6.518, 9.133], [6.132, 10.405, 5.59], [3.072, 6.178, 5.348], [8.534, 4.531, 12.392], [4.128, 8.732, 5.818], [7.008, 7.414, 7.368], [8.808, 6.131, 5.844], [6.715, 4.896, 8.132], [2.352, 7.602, 7.414], [1.485, 6.955, 14.982], [8.712, 0.802, 5.192], [4.037, 7.384, 14.502], [2.51, 1.845, 7.503], [8.874, 0.583, 9.74], [6.959, 6.511, 12.007], [0.198, 4.088, 10.932], [8.268, 1.722, 23.505], [5.601, 5.198, 18.26], [8.188, 10.534, 19.46], [3.009, 4.944, 14.299], [5.665, 5.028, 16.078], [8.238, 3.473, 21.55], [2.789, 2.336, 15.823], [8.115, 7.289, 14.297], [0.583, 8.708, 23.578], [1.657, 6.383, 18.146], [6.87, 8.764, 19.02], [1.917, 1.006, 18.242], [4.392, 5.21, 22.035], [8.272, 8.715, 23.514], [8.235, 10.462, 21.558], [7.027, 6.578, 17.709], [5.512, 3.464, 21.738], [3.022, 1.715, 23.517], [8.241, 6.972, 21.549], [4.069, 1.856, 19.845], [0.268, 6.967, 21.749], [0.941, 2.589, 17.505], [4.486, 7.082, 18.119], [4.258, 8.716, 19.96], [3.024, 8.706, 23.505], [6.982, 6.964, 23.131], [9.389, 5.309, 19.855], [9.648, 5.219, 22.036], [6.749, 1.482, 19.879], [9.236, 6.049, 16.752], [6.976, 3.468, 23.131], [2.989, 6.944, 21.557], [2.867, 7.179, 19.448], [8.16, 6.928, 19.446], [9.648, 8.714, 22.048], [2.982, 10.467, 21.56], [2.983, 3.455, 21.551], [3.022, 5.202, 23.511], [9.649, 1.716, 22.043], [0.581, 1.716, 23.573], [0.579, 5.216, 23.569], [6.98, 10.466, 23.139], [0.509, 6.82, 16.661], [4.027, 5.076, 19.822], [0.26, 3.466, 21.752], [1.733, 10.462, 23.148], [5.833, 8.712, 23.562], [0.261, 10.463, 21.765], [8.377, 3.533, 19.462], [7.53, 6.117, 15.8], [5.827, 5.215, 23.56], [1.641, 3.6, 19.08], [8.269, 5.223, 23.502], [2.962, 10.365, 19.398], [5.709, 1.64, 18.224], [1.092, 4.242, 16.264], [6.828, 5.303, 19.826], [1.732, 6.958, 23.142], [2.733, 0.898, 14.34], [1.8, 8.813, 19.299], [4.391, 1.716, 22.04], [9.219, 8.683, 19.89], [5.829, 1.721, 23.564], [9.533, 3.24, 17.834], [4.641, 10.286, 18.031], [4.4, 8.71, 22.038], [4.573, 3.336, 15.629], [5.507, 10.465, 21.754], [-0.215, 8.707, 16.697], [1.732, 3.462, 23.139], [5.514, 6.96, 21.74], [0.045, 4.732, 13.91], [6.008, 8.837, 13.6], [9.231, 2.363, 13.921], [3.26, 3.452, 19.551], [4.843, 0.02, 11.707], [5.901, 2.063, 16.129], [7.179, 0.988, 13.148], [1.496, 4.005, 14.597], [4.563, 2.152, 13.764], [-0.313, 1.185, 16.531], [7.326, 7.965, 12.901], [5.597, 1.377, 12.564], [4.323, 3.44, 17.856], [4.083, 10.037, 14.804], [1.487, 2.47, 11.379], [5.776, 8.463, 16.227], [1.26, 10.237, 14.799], [1.606, 2.608, 13.546], [7.512, 0.668, 17.649], [-0.168, 10.132, 15.742], [5.431, 8.634, 18.018], [8.08, 4.29, 15.003], [8.205, 2.297, 16.341], [9.387, 1.661, 19.919]]}, "notes_on_the_results": {"known_limit": "Where our DFT code holds a lanthanide's 4f shell in the core, it uses pslibrary's PAW files with an added f projector. That projector was set by agreement with VASP, so a repeat in VASP isn't wholly independent. "}, "run_times": ["melt and quench of 2 cells with the learned potential PET-MAD, 64 runs (167 atoms): 2,056 to 4,812 s each on 4 vCPUs (AMD EPYC, Intel Xeon).", "r²SCAN relaxation in our DFT code, 127 runs (167 atoms): 103 to 2,742 s each on 16 vCPUs (AMD EPYC, Intel Xeon).", "HSE06 single point in our DFT code, 4 runs (167 atoms): 572 to 2,752 s each on 16 vCPUs (AMD EPYC, Intel Xeon)."]}